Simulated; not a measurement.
{"formula": "Fe3Sn2", "space_group": "R-3m", "property": "surface energy and work function", "of": {"face": "(0 1 -1 2)", "termination": "Sn, with 2 Fe at 0.31 Å beneath it as cut"}, "method": {"name": "r²SCAN on a slab", "program": "dft", "known_error": "In our r²SCAN tests on four faces of Fe and Ni, work functions were 0.25 to 1.0 eV too low, and Fe's mean surface energy matched measurement; other magnets' are untested."}, "notes": ["The slab was started in the crystal's magnetic order, and no other was tried at the face.", "The surface stress is rough: in our test on one face of a metal, it went from 0.8 to 1.9 N/m with the mesh and the thickness.", "The moments are sizes, for each element's outermost atoms, however deep those lie. Each is within a sphere whose radius is about 0.4 of its atom's shortest bond, so a change in that bond at the face changes the value by that alone.", "The cut breaks 25.6 Fe–Sn (2.67 to 2.81 Å), 10.2 Fe–Fe (2.77 Å) and 5.1 Sn–Sn (3.08 Å) bonds per nm², for the two new faces together.", "The slab is bare and stoichiometric. A learned potential (PET-OMat) chose its cut and starting positions, from which r²SCAN relaxed it. A reconstruction may have been missed, and no other thickness was tried.", "The values leave out spin–orbit coupling.", "The remaining notes are on the crystal's structure and ground state.", "r²SCAN puts the magnetic metals Cr, Fe and Co too low in energy beside many of their compounds, so one that has been made can seem unstable, most of all where that element is among its competing phases. r²SCAN puts grey tin, the reference for Sn, about 0.1 eV per atom too far below white tin, the metal (against the real difference in Mehl et al., arXiv:2010.07168). So a metal's formation energy can be about 0.1 eV too high for each Sn atom, as our fit to measured intermetallics also finds, with a wide scatter. That changes its energy above the hull only where elemental Sn is a competing phase.", "r²SCAN can give a metal moments that are too large, or that the real one lacks, and can choose the wrong order."], "caution": "Some of these results are doubtful; see the notes after them.", "values": {"surface_energy_J_per_m2": 1.25, "work_function_eV": 4.33, "tensile_surface_stress_averaged_over_directions_N_per_m": 1.3, "outer_atoms_move_out_from_slab_middle_A": {"Sn": 0.0}, "moment_within_spheres_of_topmost_atoms_μB": {"Fe": 2.84}, "their_moment_within_spheres_in_the_crystal_μB": {"Fe": 2.64}}, "structure": {"cell": {"a": 5.326, "c": 20.006}, "sites": [["Fe", "18h", 0.1598, 0.8402, 0.4469], ["Sn", "6c", 0, 0, 0.1043], ["Sn", "6c", 0, 0, 0.3303]], "relaxed_in": "r²SCAN", "starting_structure": "a calculated one from the Materials Project", "slab": {"atoms": 30, "thickness_A": 12.6, "surface_cell": {"a": 5.33, "b": 7.34, "gamma": 90.0}}}, "ground_state": {"method": "r²SCAN", "program": "dft", "energy_above_hull_meV_per_atom": 70, "magnetic_order": "ferromagnetic"}, "notes_on_the_results": {"notes": ["Another cut of this face, which the learned potential puts about as low or lower, wasn't calculated to the end or failed a check.", "The remaining notes are on the crystal's structure and ground state.", "Learned potentials relaxed some other structures of this formula and put them higher, and DFT didn't calculate them, so one may still be lower."]}, "run_times": {"this_property": ["The learned potential PET-OMat, first guess at the structure, which DFT may not use (10 atoms): 10 s on 4 vCPUs (Intel Xeon).", "The learned potential PET-OMat, screening and relaxations of candidate slabs, 3 runs (at most 96 atoms): from 33 s (1 face) to 2.2 min (13 faces) on 16 vCPUs (Intel Xeon), summing to 3.4 min.", "r²SCAN relaxation in a fixed cell, 4 runs (spin-polarised, cell with vacuum): from 2.4 min (20 atoms, 49 k-points, 4 steps) to 12 min (30 atoms, 49 k-points, 11 steps) on 16 vCPUs (AMD EPYC), summing to 29 min.", "r²SCAN single point, 7 runs (spin-polarised): from 41 s (20 atoms, 121 k-points, cell with vacuum) to 7.6 min (30 atoms, 121 k-points, cell with vacuum) on 16 vCPUs (AMD EPYC), summing to 32 min.", "Together these used 17 vCPU-hours.", "These runs were for 4 cuts of its faces together."]}}